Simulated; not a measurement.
{"formula": "Zr2RhAu6", "space_group": "C2/m", "property": "plasma frequency and Fermi velocity", "method": {"name": "r²SCAN", "program": "The DFT code and BoltzTraP2 26.3.1", "known_error": "In our tests on 28 metals, its plasma frequencies missed the measured ones by 13% in the median and were mostly too high, most of all in the magnets Fe and FeSn, at 1.7 and 2.6 times the measured."}, "notes": ["BoltzTraP2 interpolated the bands from 2871 irreducible k-points. The sums over the Fermi surface are at 300 K, without spin–orbit coupling. The plasma frequency is Drude's, unscreened. All electrons are taken to have one mean free path λ, which isn't calculated. Correlations that make electrons heavier are left out."], "values": {"plasma_frequency_eV": 3.51, "rms_fermi_velocity_1e5_m_per_s": 4.67, "resistivity_times_mean_free_path_1e-16_ohm_m2": 20.7, "lowest_plasma_frequency_eV": 3.0, "highest_plasma_frequency_eV": 4.03, "resistivity_times_mean_free_path_along_best_axis_1e-16_ohm_m2": 17.2, "resistivity_times_mean_free_path_along_worst_axis_1e-16_ohm_m2": 27.2}, "structure": {"cell": {"a": 13.254, "b": 3.809, "c": 6.911, "beta": 113.22}, "sites": [["Zr", "4i", 0.4425, 0, 0.694], ["Rh", "2a", 0, 0, 0], ["Au", "4i", 0.1037, 0, 0.666], ["Au", "4i", 0.2256, 0, 0.3345], ["Au", "4i", 0.3373, 0, -0.0014]], "relaxed_in": "r²SCAN", "starting_structure": "a calculated one from the Alexandria database"}, "ground_state": {"method": "r²SCAN", "program": "dft", "energy_above_hull_meV_per_atom": 58, "magnetic_order": "none"}, "notes_on_the_results": {"notes": ["The plasma frequency is 4.03 eV along b, 3.42 at 8° from [10−1] and 3.00 at 29° from [101], with a root mean square of 3.51. On their own k-mesh, these sums have 0.38 states per eV and atom at the Fermi level.", "The resistivity times λ is 17.2 × 10⁻¹⁶ Ω m² along b, 19.8 at 9° from [10−1] and 27.2 at 28° from [101], with a harmonic mean of 20.7."]}, "run_times": {"this_property": ["r²SCAN single point with band energies, 9 runs (9 atoms, 300 k-points): from 8 s (bands at 137 k-points) to 27 s (bands at 957 k-points) on 16 vCPUs (AMD EPYC), summing to 2.7 min.", "BoltzTraP2, band interpolation and Boltzmann transport, 4 runs (9 atoms, 5 bands): from 6 s (137 irreducible k-points) to 43 s (2,871 irreducible k-points) on 4 vCPUs (Intel Xeon), summing to 63 s.", "Together these used 48 vCPU-minutes."]}}